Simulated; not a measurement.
{"material": "amorphous Lu₂Si₂O₇ on GaN", "family": "amorphous insulators on GaN and silicon carbide", "design": {"channel": "GaN", "host": "Si", "guest": "Lu", "share": 0.5, "nitrogen": 0}, "what": "one periodic stack of amorphous Lu₂Si₂O₇ and GaN(0001), with two interfaces", "formula": "Ga120Lu20H18N120O79Si20", "method": "Quenched from the melt with the learned potential PET-MAD, and partly relaxed in r²SCAN with the channel's inner planes held. The barriers use this stack's line-up, HSE06 edges for the channel, and dielectric-dependent PBE0 edges for the vibrating glass. The channel is two mirrored halves, whose backs are capped with hydrogen and face each other across a gap.", "check_against_measurements": {"summary": "Barriers for holes were compared with 18 photoemission values from three groups, mostly of simple oxides on GaN. A change of insulator within one group's values was 0.63 eV off, against 1.03 eV for predicting no change, but among the metal oxides alone it was hardly better than predicting no change. Barriers for electrons failed the same check (1.6 eV off, no better than no change), and oxynitrides, the interface's own dipole and the other properties are unchecked.", "properties": {"barrier for holes": {"bar": "missed, with an error in a change of 0.63 eV, where 0.5 was allowed and predicting no change gives 1.03", "least_change_taken_as_resolved": "0.65 eV"}}, "failed": {"barrier for electrons": "an error in a change of 1.63 eV, against a bar of 0.50 and 1.60 for predicting no change"}}, "known_limit": "Against 12 measured cases on GaN and SiC, ten of this method's conduction edges were within about 0.8 eV, as often high as low. MgO's was about 3 eV too low, and that of an oxide of Al and Ti 1.5 eV too high. So a change in the barrier for electrons between insulators was no better than predicting none.", "caveats": ["By our own rule, a cell is partly crystallised if its cations' strongest Bragg peak is over half a perfect crystal's. Glassy ones have 0.15 to 0.4 of it, and some lie between.", "The hybrid's gaps of these glasses can miss those of real films by about 2 eV either way. Silica's is 9.9 eV against a measured 8.9 (Afanas'ev and Stesmans, 2000), and MgO's barriers on GaN are 2.3 eV for holes and 0.1 for electrons, against a measured 1.2 and 2.8 (Supardan and colleagues, 2019)."], "against_photoemission": "This very pair wasn't compared. In the check's SiO₂ on GaN, the barrier for holes is within 0.1 eV of the median of 2 series of measurements (whose values span 1.2 eV). This design may miss by another amount.", "quench_ps": 13.8, "partly_crystallised": false, "strongest_bragg_peak_of_the_cations": 0.203, "barriers_ev": {"electrons": 2.265, "holes": 2.002}, "r2scan_gap_at_one_k_point_ev": 2.37, "largest_force_left_ev_angstrom": 0.072, "structure_from_learned_potential": {"lattice_angstrom": [[9.567, 5.524, 0.0], [-9.567, 5.524, 0.0], [0.0, 0.0, 46.465]], "sites_fractional": [["Ga", 0.9984, 0.4958, 0.6021], ["Ga", 0.1677, 0.8348, 0.6044], ["Ga", 0.0048, 0.002, 0.6028], ["Ga", 0.1817, 0.3361, 0.6031], ["Ga", 0.3257, 0.6645, 0.6054], ["Ga", 0.3334, 0.1631, 0.6031], ["Ga", 0.4722, 0.4789, 0.6044], ["Ga", 0.662, 0.8249, 0.6048], ["Ga", 0.4999, 0.9951, 0.6024], ["Ga", 0.6703, 0.3377, 0.6067], ["Ga", 0.8294, 0.6633, 0.5998], ["Ga", 0.8323, 0.1532, 0.608], ["N", 0.163, 0.6672, 0.5902], ["N", 0.3333, 0.9967, 0.589], ["N", 0.1701, 0.1661, 0.5883], ["N", 0.3305, 0.5084, 0.5875], ["N", 0.4978, 0.8277, 0.5903], ["N", 0.5018, 0.3301, 0.591], ["N", 0.6529, 0.6532, 0.5917], ["N", 0.8307, 0.991, 0.5904], ["N", 0.6706, 0.1675, 0.5931], ["N", 0.832, 0.4956, 0.5884], ["N", 0.0008, 0.8322, 0.5895], ["N", 0.0019, 0.3249, 0.5933], ["Ga", 0.167, 0.6675, 0.5482], ["Ga", 0.3329, 0.9994, 0.5476], ["Ga", 0.1673, 0.1666, 0.5472], ["Ga", 0.3334, 0.5017, 0.5469], ["Ga", 0.4993, 0.8317, 0.5483], ["Ga", 0.501, 0.3334, 0.5484], ["Ga", 0.6635, 0.6649, 0.5485], ["Ga", 0.8328, 0.9989, 0.5484], ["Ga", 0.668, 0.1677, 0.5493], ["Ga", 0.8327, 0.4987, 0.5472], ["Ga", 0.0014, 0.834, 0.5476], ["Ga", 0.0002, 0.331, 0.5491], ["N", 0.0, 0.5, 0.5342], ["N", 0.1667, 0.8333, 0.5342], ["N", 0.0, 0.0, 0.5342], ["N", 0.1667, 0.3333, 0.5342], ["N", 0.3333, 0.6667, 0.5342], ["N", 0.3333, 0.1667, 0.5342], ["N", 0.5, 0.5, 0.5342], ["N", 0.6667, 0.8333, 0.5342], ["N", 0.5, 0.0, 0.5342], ["N", 0.6667, 0.3333, 0.5342], ["N", 0.8333, 0.6667, 0.5342], ["N", 0.8333, 0.1667, 0.5342], ["Ga", 0.0, 0.5, 0.492], ["Ga", 0.1667, 0.8333, 0.492], ["Ga", 0.0, 0.0, 0.492], ["Ga", 0.1667, 0.3333, 0.492], ["Ga", 0.3333, 0.6667, 0.492], ["Ga", 0.3333, 0.1667, 0.492], ["Ga", 0.5, 0.5, 0.492], ["Ga", 0.6667, 0.8333, 0.492], ["Ga", 0.5, 0.0, 0.492], ["Ga", 0.6667, 0.3333, 0.492], ["Ga", 0.8333, 0.6667, 0.492], ["Ga", 0.8333, 0.1667, 0.492], ["N", 0.1667, 0.6667, 0.4783], ["N", 0.3333, 1.0, 0.4783], ["N", 0.1667, 0.1667, 0.4783], ["N", 0.3333, 0.5, 0.4783], ["N", 0.5, 0.8333, 0.4783], ["N", 0.5, 0.3333, 0.4783], ["N", 0.6667, 0.6667, 0.4783], ["N", 0.8333, 1.0, 0.4783], ["N", 0.6667, 0.1667, 0.4783], ["N", 0.8333, 0.5, 0.4783], ["N", 0.0, 0.8333, 0.4783], ["N", 1.0, 0.3333, 0.4783], ["Ga", 0.1667, 0.6667, 0.4362], ["Ga", 0.3333, 1.0, 0.4362], ["Ga", 0.1667, 0.1667, 0.4362], ["Ga", 0.3333, 0.5, 0.4362], ["Ga", 0.5, 0.8333, 0.4362], ["Ga", 0.5, 0.3333, 0.4362], ["Ga", 0.6667, 0.6667, 0.4362], ["Ga", 0.8333, 1.0, 0.4362], ["Ga", 0.6667, 0.1667, 0.4362], ["Ga", 0.8333, 0.5, 0.4362], ["Ga", 0.0, 0.8333, 0.4362], ["Ga", 1.0, 0.3333, 0.4362], ["N", 0.0, 0.5, 0.4224], ["N", 0.1667, 0.8333, 0.4224], ["N", 0.0, 0.0, 0.4224], ["N", 0.1667, 0.3333, 0.4224], ["N", 0.3333, 0.6667, 0.4224], ["N", 0.3333, 0.1667, 0.4224], ["N", 0.5, 0.5, 0.4224], ["N", 0.6667, 0.8333, 0.4224], ["N", 0.5, 0.0, 0.4224], ["N", 0.6667, 0.3333, 0.4224], ["N", 0.8333, 0.6667, 0.4224], ["N", 0.8333, 0.1667, 0.4224], ["Ga", 0.0, 0.5, 0.3803], ["Ga", 0.1667, 0.8333, 0.3803], ["Ga", 0.0, 0.0, 0.3803], ["Ga", 0.1667, 0.3333, 0.3803], ["Ga", 0.3333, 0.6667, 0.3803], ["Ga", 0.3333, 0.1667, 0.3803], ["Ga", 0.5, 0.5, 0.3803], ["Ga", 0.6667, 0.8333, 0.3803], ["Ga", 0.5, 0.0, 0.3803], ["Ga", 0.6667, 0.3333, 0.3803], ["Ga", 0.8333, 0.6667, 0.3803], ["Ga", 0.8333, 0.1667, 0.3803], ["N", 0.1667, 0.6667, 0.3665], ["N", 0.3333, 1.0, 0.3665], ["N", 0.1667, 0.1667, 0.3665], ["N", 0.3333, 0.5, 0.3665], ["N", 0.5, 0.8333, 0.3665], ["N", 0.5, 0.3333, 0.3665], ["N", 0.6667, 0.6667, 0.3665], ["N", 0.8333, 1.0, 0.3665], ["N", 0.6667, 0.1667, 0.3665], ["N", 0.8333, 0.5, 0.3665], ["N", 0.0, 0.8333, 0.3665], ["N", 1.0, 0.3333, 0.3665], ["H", 0.3333, 1.0, 0.3445], ["H", 0.1667, 0.1667, 0.3445], ["H", 0.3333, 0.5, 0.3445], ["H", 0.5, 0.8333, 0.3445], ["H", 0.6667, 0.6667, 0.3445], ["H", 0.6667, 0.1667, 0.3445], ["H", 0.8333, 0.5, 0.3445], ["H", 0.0, 0.8333, 0.3445], ["H", 1.0, 0.3333, 0.3445], ["Ga", 0.9992, 0.4987, 0.0001], ["Ga", 0.1577, 0.8276, 0.9984], ["Ga", 0.0013, 0.0012, 0.9994], ["Ga", 0.1732, 0.3361, 0.9989], ["Ga", 0.3329, 0.6677, 0.0007], ["Ga", 0.3364, 0.1706, 0.9977], ["Ga", 0.5014, 0.504, 0.0007], ["Ga", 0.6682, 0.8377, 0.0], ["Ga", 0.5, 0.9996, 0.0007], ["Ga", 0.666, 0.3298, 0.0002], ["Ga", 0.8311, 0.6661, 0.0043], ["Ga", 0.833, 0.1662, 0.0046], ["N", 0.1651, 0.666, 0.0138], ["N", 0.3287, 0.9984, 0.0111], ["N", 0.1719, 0.1709, 0.013], ["N", 0.3341, 0.5004, 0.0144], ["N", 0.4992, 0.8324, 0.0144], ["N", 0.5008, 0.3362, 0.0132], ["N", 0.6651, 0.6701, 0.0141], ["N", 0.836, 0.9995, 0.0151], ["N", 0.6643, 0.166, 0.0159], ["N", 0.8317, 0.4959, 0.0148], ["N", 0.9988, 0.8345, 0.0148], ["N", 0.0058, 0.3354, 0.0129], ["Ga", 0.1667, 0.667, 0.0557], ["Ga", 0.3323, 0.9998, 0.0547], ["Ga", 0.1678, 0.1676, 0.0552], ["Ga", 0.3332, 0.4998, 0.056], ["Ga", 0.5001, 0.8331, 0.056], ["Ga", 0.4999, 0.3335, 0.0555], ["Ga", 0.6658, 0.6674, 0.0563], ["Ga", 0.8339, 0.9988, 0.0564], ["Ga", 0.6657, 0.1666, 0.0569], ["Ga", 0.833, 0.4984, 0.0564], ["Ga", 0.001, 0.8345, 0.0562], ["Ga", 0.0021, 0.3346, 0.0559], ["N", 0.0, 0.5, 0.0697], ["N", 0.1667, 0.8333, 0.0697], ["N", 0.0, 0.0, 0.0697], ["N", 0.1667, 0.3333, 0.0697], ["N", 0.3333, 0.6667, 0.0697], ["N", 0.3333, 0.1667, 0.0697], ["N", 0.5, 0.5, 0.0697], ["N", 0.6667, 0.8333, 0.0697], ["N", 0.5, 0.0, 0.0697], ["N", 0.6667, 0.3333, 0.0697], ["N", 0.8333, 0.6667, 0.0697], ["N", 0.8333, 0.1667, 0.0697], ["Ga", 0.0, 0.5, 0.1118], ["Ga", 0.1667, 0.8333, 0.1118], ["Ga", 0.0, 0.0, 0.1118], ["Ga", 0.1667, 0.3333, 0.1118], ["Ga", 0.3333, 0.6667, 0.1118], ["Ga", 0.3333, 0.1667, 0.1118], ["Ga", 0.5, 0.5, 0.1118], ["Ga", 0.6667, 0.8333, 0.1118], ["Ga", 0.5, 0.0, 0.1118], ["Ga", 0.6667, 0.3333, 0.1118], ["Ga", 0.8333, 0.6667, 0.1118], ["Ga", 0.8333, 0.1667, 0.1118], ["N", 0.1667, 0.6667, 0.1256], ["N", 0.3333, 1.0, 0.1256], ["N", 0.1667, 0.1667, 0.1256], ["N", 0.3333, 0.5, 0.1256], ["N", 0.5, 0.8333, 0.1256], ["N", 0.5, 0.3333, 0.1256], ["N", 0.6667, 0.6667, 0.1256], ["N", 0.8333, 1.0, 0.1256], ["N", 0.6667, 0.1667, 0.1256], ["N", 0.8333, 0.5, 0.1256], ["N", 0.0, 0.8333, 0.1256], ["N", 1.0, 0.3333, 0.1256], ["Ga", 0.1667, 0.6667, 0.1677], ["Ga", 0.3333, 1.0, 0.1677], ["Ga", 0.1667, 0.1667, 0.1677], ["Ga", 0.3333, 0.5, 0.1677], ["Ga", 0.5, 0.8333, 0.1677], ["Ga", 0.5, 0.3333, 0.1677], ["Ga", 0.6667, 0.6667, 0.1677], ["Ga", 0.8333, 1.0, 0.1677], ["Ga", 0.6667, 0.1667, 0.1677], ["Ga", 0.8333, 0.5, 0.1677], ["Ga", 0.0, 0.8333, 0.1677], ["Ga", 1.0, 0.3333, 0.1677], ["N", 0.0, 0.5, 0.1815], ["N", 0.1667, 0.8333, 0.1815], ["N", 0.0, 0.0, 0.1815], ["N", 0.1667, 0.3333, 0.1815], ["N", 0.3333, 0.6667, 0.1815], ["N", 0.3333, 0.1667, 0.1815], ["N", 0.5, 0.5, 0.1815], ["N", 0.6667, 0.8333, 0.1815], ["N", 0.5, 0.0, 0.1815], ["N", 0.6667, 0.3333, 0.1815], ["N", 0.8333, 0.6667, 0.1815], ["N", 0.8333, 0.1667, 0.1815], ["Ga", 0.0, 0.5, 0.2236], ["Ga", 0.1667, 0.8333, 0.2236], ["Ga", 0.0, 0.0, 0.2236], ["Ga", 0.1667, 0.3333, 0.2236], ["Ga", 0.3333, 0.6667, 0.2236], ["Ga", 0.3333, 0.1667, 0.2236], ["Ga", 0.5, 0.5, 0.2236], ["Ga", 0.6667, 0.8333, 0.2236], ["Ga", 0.5, 0.0, 0.2236], ["Ga", 0.6667, 0.3333, 0.2236], ["Ga", 0.8333, 0.6667, 0.2236], ["Ga", 0.8333, 0.1667, 0.2236], ["N", 0.1667, 0.6667, 0.2374], ["N", 0.3333, 1.0, 0.2374], ["N", 0.1667, 0.1667, 0.2374], ["N", 0.3333, 0.5, 0.2374], ["N", 0.5, 0.8333, 0.2374], ["N", 0.5, 0.3333, 0.2374], ["N", 0.6667, 0.6667, 0.2374], ["N", 0.8333, 1.0, 0.2374], ["N", 0.6667, 0.1667, 0.2374], ["N", 0.8333, 0.5, 0.2374], ["N", 0.0, 0.8333, 0.2374], ["N", 1.0, 0.3333, 0.2374], ["H", 0.3333, 1.0, 0.2593], ["H", 0.1667, 0.1667, 0.2593], ["H", 0.3333, 0.5, 0.2593], ["H", 0.5, 0.8333, 0.2593], ["H", 0.6667, 0.6667, 0.2593], ["H", 0.6667, 0.1667, 0.2593], ["H", 0.8333, 0.5, 0.2593], ["H", 0.0, 0.8333, 0.2593], ["H", 1.0, 0.3333, 0.2593], ["O", 0.6406, 0.9482, 0.6892], ["O", 0.0497, 0.0231, 0.6407], ["O", 0.9389, 0.8652, 0.8992], ["O", 0.0707, 0.3898, 0.7936], ["O", 0.9713, 0.5294, 0.7728], ["O", 0.6941, 0.6419, 0.8296], ["O", 0.2186, 0.1675, 0.7487], ["O", 0.0339, 0.0206, 0.9617], ["O", 0.821, 0.639, 0.9649], ["Si", 0.4607, 0.6797, 0.8918], ["Lu", 0.1595, 0.1431, 0.9309], ["O", 0.9774, 0.5058, 0.6413], ["Si", 0.3991, 0.1734, 0.8274], ["O", 0.1004, 0.7714, 0.9608], ["O", 0.8738, 0.368, 0.8934], ["Lu", 0.969, 0.5788, 0.88], ["O", 0.5038, 0.7188, 0.7562], ["Lu", 0.1293, 0.8293, 0.8233], ["Si", 0.5323, 0.2228, 0.7657], ["O", 0.8587, 0.9215, 0.6855], ["O", 0.195, 0.866, 0.6464], ["O", 0.71, 0.3142, 0.7625], ["Lu", 0.6833, 0.6063, 0.9279], ["Si", 0.3527, 0.3075, 0.7343], ["Lu", 0.1929, 0.2868, 0.7874], ["O", 0.3643, 0.2003, 0.9566], ["O", 0.0526, 0.2054, 0.6921], ["O", 0.9278, 0.6101, 0.6839], ["O", 0.0307, 0.8483, 0.7388], ["Si", 0.6738, 0.0111, 0.9515], ["O", 0.0882, 0.4501, 0.7082], ["Lu", 0.8623, 0.915, 0.8199], ["O", 0.9905, 0.2181, 0.7429], ["O", 0.4883, 0.3327, 0.7537], ["Si", 0.8066, 0.4781, 0.7746], ["O", 0.2041, 0.6774, 0.8063], ["O", 0.4858, 0.1791, 0.7983], ["O", 0.3661, 0.499, 0.8049], ["Lu", 0.4441, 0.7761, 0.6742], ["O", 0.3684, 0.5389, 0.9131], ["O", 0.0346, 0.9361, 0.8475], ["O", 0.6069, 0.1013, 0.8667], ["Lu", 0.2222, 0.2093, 0.6672], ["O", 0.3564, 0.1385, 0.6424], ["O", 0.5036, 0.2889, 0.8507], ["Si", 0.6612, 0.8526, 0.7628], ["O", 0.6578, 0.8403, 0.7976], ["O", 0.8112, 0.1535, 0.9657], ["O", 0.1394, 0.8044, 0.8745], ["Lu", 0.007, 0.0391, 0.724], ["O", 0.3147, 0.3647, 0.6328], ["Lu", 0.6512, 0.2947, 0.8836], ["O", 0.7188, 0.0609, 0.9186], ["O", 0.9771, 0.1024, 0.7965], ["Si", 0.8514, 0.5319, 0.654], ["O", 0.6253, 0.7331, 0.9019], ["Si", 0.7579, 0.9587, 0.6658], ["Si", 0.9884, 0.2866, 0.711], ["Lu", 0.2622, 0.9477, 0.7217], ["O", 0.1489, 0.0101, 0.6947], ["O", 0.8524, 0.6691, 0.6391], ["O", 0.968, 0.494, 0.9598], ["O", 0.3913, 0.6243, 0.7059], ["Si", 0.7861, 0.568, 0.8337], ["O", 0.4127, 0.7932, 0.8956], ["Si", 0.0797, 0.917, 0.8805], ["O", 0.5714, 0.392, 0.9179], ["O", 0.2134, 0.3617, 0.9568], ["O", 0.4977, 0.5326, 0.9601], ["O", 0.3205, 0.0142, 0.8388], ["Lu", 0.473, 0.4688, 0.8373], ["O", 0.756, 0.9725, 0.8536], ["Lu", 0.6272, 0.0967, 0.7137], ["O", 0.3271, 0.4336, 0.747], ["Si", 0.9591, 0.6351, 0.9508], ["O", 0.7462, 0.4571, 0.8071], ["O", 0.6907, 0.0044, 0.7518], ["O", 0.4221, 0.0468, 0.6883], ["O", 0.7245, 0.1275, 0.8151], ["O", 0.2923, 0.6417, 0.6445], ["Lu", 0.813, 0.9595, 0.8963], ["O", 0.9601, 0.8145, 0.7933], ["Lu", 0.9158, 0.2743, 0.9277], ["O", 0.8011, 0.842, 0.7519], ["Lu", 0.1238, 0.5983, 0.6786], ["O", 0.4938, 0.1395, 0.914], ["O", 0.2673, 0.7849, 0.6996], ["Lu", 0.993, 0.849, 0.6674], ["O", 0.4365, 0.6172, 0.8587], ["Si", 0.3619, 0.5939, 0.7391], ["O", 0.7052, 0.3939, 0.6456], ["O", 0.651, 0.822, 0.6453], ["Lu", 0.3899, 0.9629, 0.8824], ["Lu", 0.4274, 0.7114, 0.8122], ["O", 0.8201, 0.0988, 0.6463], ["O", 0.7961, 0.6017, 0.7581], ["Si", 0.5126, 0.2507, 0.939], ["Si", 0.1224, 0.5482, 0.783], ["O", 0.4892, 0.8906, 0.8365], ["O", 0.64, 0.2965, 0.9615], ["O", 0.9546, 0.6402, 0.836], ["O", 0.3678, 0.3033, 0.7009], ["Si", 0.3558, 0.002, 0.656], ["O", 0.324, 0.6377, 0.962], ["O", 0.7544, 0.5047, 0.8664], ["O", 0.5287, 0.9948, 0.9622], ["O", 0.902, 0.6198, 0.9183], ["O", 0.213, 0.044, 0.8964], ["Si", 0.3485, 0.5199, 0.9478], ["Si", 0.6449, 0.024, 0.8413], ["O", 0.4702, 0.0864, 0.7453], ["O", 0.8273, 0.2445, 0.7059], ["O", 0.463, 0.9582, 0.6415], ["O", 0.2375, 0.603, 0.7568], ["Si", 0.9005, 0.7712, 0.7606], ["Lu", 0.8608, 0.192, 0.7807], ["O", 0.9992, 0.1623, 0.9093], ["O", 0.6868, 0.8745, 0.9605], ["O", 0.3012, 0.2401, 0.8196]]}, "structure_after_r2scan": {"lattice_angstrom": [[9.567, 5.524, 0.0], [-9.567, 5.524, 0.0], [0.0, 0.0, 46.465]], "sites_fractional": [["Ga", 0.0, 0.5001, 0.6021], ["Ga", 0.1686, 0.8384, 0.6044], ["Ga", 0.0055, 0.0054, 0.6028], ["Ga", 0.1822, 0.3397, 0.6027], ["Ga", 0.3267, 0.6676, 0.605], ["Ga", 0.3341, 0.1671, 0.6028], ["Ga", 0.4741, 0.4835, 0.6044], ["Ga", 0.6632, 0.8297, 0.6047], ["Ga", 0.5004, 0.999, 0.6021], ["Ga", 0.6717, 0.3416, 0.6065], ["Ga", 0.8307, 0.667, 0.6], ["Ga", 0.8336, 0.1579, 0.6074], ["N", 0.1641, 0.6708, 0.5901], ["N", 0.3339, 0.0003, 0.5889], ["N", 0.1709, 0.1694, 0.5882], ["N", 0.3319, 0.5115, 0.5873], ["N", 0.4987, 0.8315, 0.5903], ["N", 0.5029, 0.334, 0.5909], ["N", 0.6544, 0.6575, 0.5919], ["N", 0.8317, 0.9947, 0.5902], ["N", 0.6713, 0.171, 0.5928], ["N", 0.8335, 0.4996, 0.5884], ["N", 0.0018, 0.8355, 0.5894], ["N", 0.0028, 0.3292, 0.593], ["Ga", 0.1672, 0.668, 0.5482], ["Ga", 0.3329, 0.9997, 0.5476], ["Ga", 0.1673, 0.1669, 0.5472], ["Ga", 0.3335, 0.5021, 0.5468], ["Ga", 0.4994, 0.8321, 0.5483], ["Ga", 0.5012, 0.3338, 0.5485], ["Ga", 0.6635, 0.6653, 0.5487], ["Ga", 0.833, 0.9993, 0.5484], ["Ga", 0.6682, 0.1683, 0.5493], ["Ga", 0.8329, 0.4992, 0.5473], ["Ga", 0.0016, 0.8345, 0.5477], ["Ga", 0.0003, 0.3317, 0.5491], ["N", 0.0, 0.5, 0.5342], ["N", 0.1667, 0.8333, 0.5342], ["N", 0.0, 0.0, 0.5342], ["N", 0.1667, 0.3333, 0.5342], ["N", 0.3333, 0.6667, 0.5342], ["N", 0.3333, 0.1667, 0.5342], ["N", 0.5, 0.5, 0.5342], ["N", 0.6667, 0.8333, 0.5342], ["N", 0.5, 0.0, 0.5342], ["N", 0.6667, 0.3333, 0.5342], ["N", 0.8333, 0.6667, 0.5342], ["N", 0.8333, 0.1667, 0.5342], ["Ga", 0.0, 0.5, 0.492], ["Ga", 0.1667, 0.8333, 0.492], ["Ga", 0.0, 0.0, 0.492], ["Ga", 0.1667, 0.3333, 0.492], ["Ga", 0.3333, 0.6667, 0.492], ["Ga", 0.3333, 0.1667, 0.492], ["Ga", 0.5, 0.5, 0.492], ["Ga", 0.6667, 0.8333, 0.492], ["Ga", 0.5, 0.0, 0.492], ["Ga", 0.6667, 0.3333, 0.492], ["Ga", 0.8333, 0.6667, 0.492], ["Ga", 0.8333, 0.1667, 0.492], ["N", 0.1667, 0.6667, 0.4783], ["N", 0.3333, 1.0, 0.4783], ["N", 0.1667, 0.1667, 0.4783], ["N", 0.3333, 0.5, 0.4783], ["N", 0.5, 0.8333, 0.4783], ["N", 0.5, 0.3333, 0.4783], ["N", 0.6667, 0.6667, 0.4783], ["N", 0.8333, 1.0, 0.4783], ["N", 0.6667, 0.1667, 0.4783], ["N", 0.8333, 0.5, 0.4783], ["N", 0.0, 0.8333, 0.4783], ["N", 1.0, 0.3333, 0.4783], ["Ga", 0.1667, 0.6667, 0.4362], ["Ga", 0.3333, 1.0, 0.4362], ["Ga", 0.1667, 0.1667, 0.4362], ["Ga", 0.3333, 0.5, 0.4362], ["Ga", 0.5, 0.8333, 0.4362], ["Ga", 0.5, 0.3333, 0.4362], ["Ga", 0.6667, 0.6667, 0.4362], ["Ga", 0.8333, 1.0, 0.4362], ["Ga", 0.6667, 0.1667, 0.4362], ["Ga", 0.8333, 0.5, 0.4362], ["Ga", 0.0, 0.8333, 0.4362], ["Ga", 1.0, 0.3333, 0.4362], ["N", 0.0, 0.5, 0.4224], ["N", 0.1667, 0.8333, 0.4224], ["N", 0.0, 0.0, 0.4224], ["N", 0.1667, 0.3333, 0.4224], ["N", 0.3333, 0.6667, 0.4224], ["N", 0.3333, 0.1667, 0.4224], ["N", 0.5, 0.5, 0.4224], ["N", 0.6667, 0.8333, 0.4224], ["N", 0.5, 0.0, 0.4224], ["N", 0.6667, 0.3333, 0.4224], ["N", 0.8333, 0.6667, 0.4224], ["N", 0.8333, 0.1667, 0.4224], ["Ga", 0.0, 0.5, 0.3803], ["Ga", 0.1667, 0.8333, 0.3803], ["Ga", 0.0, 0.0, 0.3803], ["Ga", 0.1667, 0.3333, 0.3803], ["Ga", 0.3333, 0.6667, 0.3803], ["Ga", 0.3333, 0.1667, 0.3803], ["Ga", 0.5, 0.5, 0.3803], ["Ga", 0.6667, 0.8333, 0.3803], ["Ga", 0.5, 0.0, 0.3803], ["Ga", 0.6667, 0.3333, 0.3803], ["Ga", 0.8333, 0.6667, 0.3803], ["Ga", 0.8333, 0.1667, 0.3803], ["N", 0.1667, 0.6667, 0.3665], ["N", 0.3333, 1.0, 0.3665], ["N", 0.1667, 0.1667, 0.3665], ["N", 0.3333, 0.5, 0.3665], ["N", 0.5, 0.8333, 0.3665], ["N", 0.5, 0.3333, 0.3665], ["N", 0.6667, 0.6667, 0.3665], ["N", 0.8333, 1.0, 0.3665], ["N", 0.6667, 0.1667, 0.3665], ["N", 0.8333, 0.5, 0.3665], ["N", 0.0, 0.8333, 0.3665], ["N", 1.0, 0.3333, 0.3665], ["H", 0.3333, 1.0, 0.3445], ["H", 0.1667, 0.1667, 0.3445], ["H", 0.3333, 0.5, 0.3445], ["H", 0.5, 0.8333, 0.3445], ["H", 0.6667, 0.6667, 0.3445], ["H", 0.6667, 0.1667, 0.3445], ["H", 0.8333, 0.5, 0.3445], ["H", 0.0, 0.8333, 0.3445], ["H", 1.0, 0.3333, 0.3445], ["Ga", 0.9993, 0.4971, 0.0001], ["Ga", 0.1583, 0.8262, 0.9982], ["Ga", 0.0014, 0.0004, 0.9995], ["Ga", 0.1728, 0.3359, 0.9992], ["Ga", 0.3327, 0.6671, 0.0012], ["Ga", 0.3371, 0.1717, 0.9977], ["Ga", 0.5011, 0.5039, 0.9998], ["Ga", 0.6679, 0.8368, 0.9998], ["Ga", 0.499, 0.9984, 0.0007], ["Ga", 0.665, 0.329, 0.9999], ["Ga", 0.8315, 0.6652, 0.0025], ["Ga", 0.8317, 0.1647, 0.0041], ["N", 0.1645, 0.6648, 0.014], ["N", 0.3284, 0.9984, 0.011], ["N", 0.1719, 0.1703, 0.013], ["N", 0.3344, 0.4996, 0.0146], ["N", 0.4996, 0.8321, 0.0145], ["N", 0.5011, 0.3365, 0.0131], ["N", 0.6664, 0.6694, 0.0135], ["N", 0.8357, 0.999, 0.015], ["N", 0.6638, 0.1656, 0.0157], ["N", 0.8317, 0.4958, 0.0142], ["N", 0.9986, 0.8328, 0.0142], ["N", 0.0043, 0.3334, 0.013], ["Ga", 0.1665, 0.6669, 0.0557], ["Ga", 0.332, 0.9998, 0.0547], ["Ga", 0.1678, 0.1675, 0.0552], ["Ga", 0.3334, 0.4997, 0.056], ["Ga", 0.5002, 0.8332, 0.056], ["Ga", 0.4999, 0.3337, 0.0553], ["Ga", 0.6662, 0.6673, 0.0558], ["Ga", 0.8338, 0.9988, 0.0563], ["Ga", 0.6656, 0.1667, 0.0567], ["Ga", 0.8328, 0.4987, 0.056], ["Ga", 0.0005, 0.8339, 0.0558], ["Ga", 0.0018, 0.3342, 0.0558], ["N", 0.0, 0.5, 0.0697], ["N", 0.1667, 0.8333, 0.0697], ["N", 0.0, 0.0, 0.0697], ["N", 0.1667, 0.3333, 0.0697], ["N", 0.3333, 0.6667, 0.0697], ["N", 0.3333, 0.1667, 0.0697], ["N", 0.5, 0.5, 0.0697], ["N", 0.6667, 0.8333, 0.0697], ["N", 0.5, 0.0, 0.0697], ["N", 0.6667, 0.3333, 0.0697], ["N", 0.8333, 0.6667, 0.0697], ["N", 0.8333, 0.1667, 0.0697], ["Ga", 0.0, 0.5, 0.1118], ["Ga", 0.1667, 0.8333, 0.1118], ["Ga", 0.0, 0.0, 0.1118], ["Ga", 0.1667, 0.3333, 0.1118], ["Ga", 0.3333, 0.6667, 0.1118], ["Ga", 0.3333, 0.1667, 0.1118], ["Ga", 0.5, 0.5, 0.1118], ["Ga", 0.6667, 0.8333, 0.1118], ["Ga", 0.5, 0.0, 0.1118], ["Ga", 0.6667, 0.3333, 0.1118], ["Ga", 0.8333, 0.6667, 0.1118], ["Ga", 0.8333, 0.1667, 0.1118], ["N", 0.1667, 0.6667, 0.1256], ["N", 0.3333, 1.0, 0.1256], ["N", 0.1667, 0.1667, 0.1256], ["N", 0.3333, 0.5, 0.1256], ["N", 0.5, 0.8333, 0.1256], ["N", 0.5, 0.3333, 0.1256], ["N", 0.6667, 0.6667, 0.1256], ["N", 0.8333, 1.0, 0.1256], ["N", 0.6667, 0.1667, 0.1256], ["N", 0.8333, 0.5, 0.1256], ["N", 0.0, 0.8333, 0.1256], ["N", 1.0, 0.3333, 0.1256], ["Ga", 0.1667, 0.6667, 0.1677], ["Ga", 0.3333, 1.0, 0.1677], ["Ga", 0.1667, 0.1667, 0.1677], ["Ga", 0.3333, 0.5, 0.1677], ["Ga", 0.5, 0.8333, 0.1677], ["Ga", 0.5, 0.3333, 0.1677], ["Ga", 0.6667, 0.6667, 0.1677], ["Ga", 0.8333, 1.0, 0.1677], ["Ga", 0.6667, 0.1667, 0.1677], ["Ga", 0.8333, 0.5, 0.1677], ["Ga", 0.0, 0.8333, 0.1677], ["Ga", 1.0, 0.3333, 0.1677], ["N", 0.0, 0.5, 0.1815], ["N", 0.1667, 0.8333, 0.1815], ["N", 0.0, 0.0, 0.1815], ["N", 0.1667, 0.3333, 0.1815], ["N", 0.3333, 0.6667, 0.1815], ["N", 0.3333, 0.1667, 0.1815], ["N", 0.5, 0.5, 0.1815], ["N", 0.6667, 0.8333, 0.1815], ["N", 0.5, 0.0, 0.1815], ["N", 0.6667, 0.3333, 0.1815], ["N", 0.8333, 0.6667, 0.1815], ["N", 0.8333, 0.1667, 0.1815], ["Ga", 0.0, 0.5, 0.2236], ["Ga", 0.1667, 0.8333, 0.2236], ["Ga", 0.0, 0.0, 0.2236], ["Ga", 0.1667, 0.3333, 0.2236], ["Ga", 0.3333, 0.6667, 0.2236], ["Ga", 0.3333, 0.1667, 0.2236], ["Ga", 0.5, 0.5, 0.2236], ["Ga", 0.6667, 0.8333, 0.2236], ["Ga", 0.5, 0.0, 0.2236], ["Ga", 0.6667, 0.3333, 0.2236], ["Ga", 0.8333, 0.6667, 0.2236], ["Ga", 0.8333, 0.1667, 0.2236], ["N", 0.1667, 0.6667, 0.2374], ["N", 0.3333, 1.0, 0.2374], ["N", 0.1667, 0.1667, 0.2374], ["N", 0.3333, 0.5, 0.2374], ["N", 0.5, 0.8333, 0.2374], ["N", 0.5, 0.3333, 0.2374], ["N", 0.6667, 0.6667, 0.2374], ["N", 0.8333, 1.0, 0.2374], ["N", 0.6667, 0.1667, 0.2374], ["N", 0.8333, 0.5, 0.2374], ["N", 0.0, 0.8333, 0.2374], ["N", 1.0, 0.3333, 0.2374], ["H", 0.3333, 1.0, 0.2593], ["H", 0.1667, 0.1667, 0.2593], ["H", 0.3333, 0.5, 0.2593], ["H", 0.5, 0.8333, 0.2593], ["H", 0.6667, 0.6667, 0.2593], ["H", 0.6667, 0.1667, 0.2593], ["H", 0.8333, 0.5, 0.2593], ["H", 0.0, 0.8333, 0.2593], ["H", 1.0, 0.3333, 0.2593], ["O", 0.6449, 0.9647, 0.6886], ["O", 0.0495, 0.0272, 0.6406], ["O", 0.9017, 0.8314, 0.9], ["O", 0.0609, 0.4035, 0.7923], ["O", 0.9644, 0.5425, 0.7693], ["O", 0.6965, 0.6555, 0.8297], ["O", 0.2154, 0.1796, 0.7482], ["O", 0.0289, 0.0169, 0.9616], ["O", 0.8266, 0.6385, 0.9628], ["Si", 0.4476, 0.6768, 0.8927], ["Lu", 0.1537, 0.1479, 0.9318], ["O", 0.9822, 0.5145, 0.6413], ["Si", 0.3891, 0.1815, 0.8271], ["O", 0.105, 0.7667, 0.9606], ["O", 0.8594, 0.3548, 0.8911], ["Lu", 0.9658, 0.5648, 0.877], ["O", 0.5049, 0.7324, 0.7527], ["Lu", 0.1195, 0.8371, 0.8236], ["Si", 0.5263, 0.2309, 0.7659], ["O", 0.8602, 0.9315, 0.6851], ["O", 0.1965, 0.8744, 0.6461], ["O", 0.7034, 0.3227, 0.7616], ["Lu", 0.7091, 0.6244, 0.9231], ["Si", 0.3507, 0.3183, 0.7341], ["Lu", 0.184, 0.2975, 0.7867], ["O", 0.3628, 0.2081, 0.9565], ["O", 0.0551, 0.22, 0.6922], ["O", 0.9299, 0.6149, 0.6842], ["O", 0.0305, 0.8569, 0.7379], ["Si", 0.6661, 0.0073, 0.9513], ["O", 0.0925, 0.4634, 0.711], ["Lu", 0.8506, 0.9198, 0.8199], ["O", 0.9864, 0.2247, 0.7433], ["O", 0.4841, 0.3427, 0.754], ["Si", 0.799, 0.4887, 0.7729], ["O", 0.1891, 0.692, 0.804], ["O", 0.4753, 0.1824, 0.7981], ["O", 0.3571, 0.5128, 0.8036], ["Lu", 0.448, 0.7931, 0.673], ["O", 0.3519, 0.5378, 0.9139], ["O", 0.0083, 0.9271, 0.8501], ["O", 0.5776, 0.0894, 0.8654], ["Lu", 0.222, 0.2169, 0.6672], ["O", 0.3569, 0.1465, 0.6422], ["O", 0.4958, 0.2989, 0.8498], ["Si", 0.6641, 0.8651, 0.7602], ["O", 0.6574, 0.8467, 0.7945], ["O", 0.8048, 0.1499, 0.9652], ["O", 0.1225, 0.7981, 0.874], ["Lu", 0.007, 0.0499, 0.7237], ["O", 0.314, 0.3692, 0.6326], ["Lu", 0.638, 0.2915, 0.8819], ["O", 0.7062, 0.0563, 0.9181], ["O", 0.9703, 0.1139, 0.7976], ["Si", 0.8545, 0.5377, 0.6542], ["O", 0.6129, 0.7364, 0.9029], ["Si", 0.7609, 0.9702, 0.6655], ["Si", 0.9904, 0.299, 0.7119], ["Lu", 0.2627, 0.9587, 0.7213], ["O", 0.1507, 0.0219, 0.6942], ["O", 0.8556, 0.6751, 0.6392], ["O", 0.968, 0.4872, 0.9596], ["O", 0.3806, 0.6336, 0.7038], ["Si", 0.7817, 0.5741, 0.833], ["O", 0.3986, 0.7914, 0.8945], ["Si", 0.0503, 0.897, 0.8825], ["O", 0.5796, 0.4013, 0.9175], ["O", 0.2086, 0.3611, 0.9574], ["O", 0.4932, 0.5309, 0.9598], ["O", 0.3074, 0.0237, 0.8396], ["Lu", 0.4679, 0.4824, 0.8356], ["O", 0.7366, 0.9707, 0.8528], ["Lu", 0.6304, 0.1135, 0.7134], ["O", 0.3249, 0.446, 0.7455], ["Si", 0.965, 0.6304, 0.95], ["O", 0.7384, 0.4667, 0.8054], ["O", 0.6895, 0.0167, 0.7502], ["O", 0.4239, 0.0568, 0.6879], ["O", 0.7115, 0.1314, 0.815], ["O", 0.2961, 0.6511, 0.6442], ["Lu", 0.7972, 0.9557, 0.8951], ["O", 0.9561, 0.8268, 0.7923], ["Lu", 0.9045, 0.2705, 0.927], ["O", 0.8047, 0.8573, 0.7493], ["Lu", 0.1277, 0.6051, 0.6792], ["O", 0.4811, 0.1445, 0.9135], ["O", 0.2652, 0.7971, 0.6986], ["Lu", 0.994, 0.8546, 0.668], ["O", 0.4254, 0.6067, 0.8611], ["Si", 0.3572, 0.6036, 0.7371], ["O", 0.7087, 0.4, 0.6453], ["O", 0.6522, 0.8332, 0.6451], ["Lu", 0.3672, 0.9604, 0.8847], ["Lu", 0.4149, 0.7241, 0.8019], ["O", 0.8256, 0.109, 0.6457], ["O", 0.7881, 0.6138, 0.7569], ["Si", 0.5116, 0.2601, 0.9387], ["Si", 0.1116, 0.5608, 0.7814], ["O", 0.4771, 0.8852, 0.8308], ["O", 0.6363, 0.2953, 0.9612], ["O", 0.9493, 0.6394, 0.8339], ["O", 0.3695, 0.3135, 0.7007], ["Si", 0.3564, 0.0105, 0.6557], ["O", 0.3202, 0.6379, 0.9627], ["O", 0.7517, 0.507, 0.8656], ["O", 0.5216, 0.9922, 0.962], ["O", 0.9182, 0.6134, 0.9168], ["O", 0.1812, 0.0241, 0.899], ["Si", 0.3452, 0.52, 0.9486], ["Si", 0.6244, 0.0194, 0.8398], ["O", 0.4666, 0.0958, 0.7451], ["O", 0.8316, 0.2601, 0.7051], ["O", 0.4643, 0.9676, 0.6412], ["O", 0.2453, 0.6218, 0.7581], ["Si", 0.8991, 0.7822, 0.7595], ["Lu", 0.8528, 0.1997, 0.7814], ["O", 0.987, 0.1547, 0.9093], ["O", 0.6812, 0.8725, 0.9603], ["O", 0.2936, 0.2492, 0.8181]]}, "definitions": "The barrier for holes is the channel's valence edge less the insulator's, and that for electrons is the insulator's conduction edge less the channel's. By our own rule, the glass's valence edge passes over one filled level for every 20 anions, which in oxides usually puts it 0.2 to 0.7 eV under the highest, and with nitrogen can put it further. Its conduction edge passes over up to as many empty levels that are spread over fewer than ten atoms.", "run_times": ["r²SCAN and HSE06 on the channel's crystal (4 atoms): 11 s on 16 vCPUs (Intel Xeon).", "melt, quench and vibrations of the glass with PET-MAD, 6 runs (110 atoms): 1,744 to 3,877 s each on 4 vCPUs (AMD EPYC).", "r²SCAN relaxation of the glass in the DFT code, 6 runs (110 atoms): 116 to 485 s each on 16 vCPUs (AMD EPYC, Intel Xeon).", "levels of the glass in the DFT code, once with HSE06 and twice with dielectric-dependent PBE0, 6 runs (110 atoms): 393 to 853 s each on 16 vCPUs (AMD EPYC, Intel Xeon).", "melt and quench of the insulator on the channel with PET-MAD, 10 runs (287 atoms): 1,226 to 1,706 s each on 16 vCPUs (AMD EPYC).", "r²SCAN relaxation of the stack in the DFT code, 10 runs (377 atoms): 458 to 959 s each on 16 vCPUs (Intel Xeon)."]}